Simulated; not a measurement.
{"formula": "Tl2Ni(SeO4)2·6H2O", "space_group": "P2_1/c", "property": "band gap and magnetic moments under pressure", "method": {"name": "r²SCAN+U (U = 2.4 eV on Ni), from cells of slightly less and more volume with the shape and atoms relaxed, at 0 K", "program": "dft", "known_error": "In our tests of r²SCAN on nine mostly stiff crystals without moments, the gap's dE/d ln V was on average 1.0 eV from the measured one and its dE/dP 7 meV per GPa, though a soft crystal's error per GPa can be many times that, and those tests say nothing of a magnet's slopes."}, "notes": ["The slopes leave out spin–orbit coupling, which can change them.", "The remaining notes are on the crystal's structure and ground state.", "In our tests on oxides of divalent Mn or Ni, the gap in r²SCAN with a U was mostly too narrow, by up to 1.8 eV.", "With spin–orbit coupling a gap in r²SCAN+U is usually too narrow, so it needn't be nearer the real one than the gap without.", "r²SCAN+U can choose the wrong magnetic order, or give one to a crystal that really has none."], "caution": "The crystal's structure or ground state is in some doubt; see the notes after the results.", "values": {"gap_slope_with_pressure_meV_per_GPa": -128, "gap_slope_with_log_volume_eV": 3.48, "least_direct_gap_slope_with_log_volume_eV": 3.46, "log_moment_slope_with_log_volume": -0.02, "hydrostatic_bulk_modulus_GPa": 27.2}, "structure": {"cell": {"a": 6.3, "b": 12.506, "c": 9.263, "beta": 105.4}, "sites": [["Tl", "4e", 0.3485, 0.1554, 0.6386], ["Ni", "2a", 0, 0, 0], ["H", "4e", 0.0056, 0.1839, 0.8606], ["H", "4e", 0.0662, 0.5947, 0.7626], ["H", "4e", 0.0951, 0.1226, 0.2442], ["H", "4e", 0.3156, 0.0856, 0.2079], ["H", "4e", 0.3246, 0.6393, 0.5255], ["H", "4e", 0.3365, 0.5538, 0.4053], ["Se", "4e", 0.2649, 0.6337, 0.0899], ["O", "4e", 0.0314, 0.678, 0.1179], ["O", "4e", 0.0327, 0.1093, 0.8375], ["O", "4e", 0.1627, 0.1077, 0.1625], ["O", "4e", 0.2199, 0.5617, 0.9365], ["O", "4e", 0.296, 0.5635, 0.4996], ["O", "4e", 0.3962, 0.5577, 0.2317], ["O", "4e", 0.425, 0.7362, 0.0791]], "relaxed_in": "r²SCAN+U (U = 2.4 eV on Ni)", "starting_structure": "a calculated one from the Materials Project"}, "ground_state": {"method": "r²SCAN+U", "program": "dft", "energy_above_hull_meV_per_atom": 0, "band_gap_eV": 4.39, "band_gap_with_spin_orbit_eV": 4.24, "magnetic_order": "ferromagnetic", "kind_of_order_is_decided_in_this_method": false}, "notes_on_the_results": {"notes": ["With 2% less and more volume (steps of 0.02 in ln V), and the shape and atoms relaxed, in the same magnetic order, the pressure changes by +0.58 and −0.51 GPa, which is a bulk modulus of 27.2 GPa. Each 1% of volume changes a by 0.46%, b by 0.31% and c by 0.19%, and the angles too.", "The r²SCAN+U gap changes by −71 meV when squeezed and by +68 meV when stretched, so dE/d ln V is 3.48 eV and dE/dP is −127.8 meV per GPa.", "The least direct gap changes by −71 meV when squeezed and by +67 meV when stretched, so its dE/d ln V is 3.46 eV and its dE/dP is −127.0 meV per GPa.", "The integral of the spin density's size, which is 0.07 μB per atom, changes by +0.05% when squeezed and by −0.05% when stretched, so d ln m/d ln V is −0.02. The net moment doesn't change.", "The remaining notes are on the crystal's structure and ground state.", "The magnetic order is undecided, since the lowest states are too close to rank with confidence.", "The gap depends on the order: in r²SCAN+U and on the same k-points, another state, with opposed spins and no net moment, has a gap that is 0.05 eV wider.", "The ground state's band edges weren't searched for again with spin–orbit coupling, so its gap with that may be too wide."]}, "run_times": {"this_property": ["r²SCAN+U relaxation in a fixed cell, 9 runs (62 atoms, 63 k-points, spin-polarised): from 69 s (1 step) to 2.4 min (6 steps) on 16 vCPUs (AMD EPYC), summing to 18 min.", "r²SCAN+U single point with band energies, 3 runs (62 atoms, 63 k-points, spin-polarised): from 76 s (bands at 35 k-points) to 83 s (bands at 41 k-points) on 16 vCPUs, summing to 4.0 min.", "Together these used 5.8 vCPU-hours."]}}